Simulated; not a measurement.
{"formula": "Ba3Pt7Sn2", "space_group": "R-3m", "property": "Bader charges", "method": {"name": "r²SCAN, with Bader's analysis of the density", "program": "our DFT code", "known_error": "In our tests on over 100 crystals, our DFT code's and VASP's mean charges of an element differed by 0.01 e in the median, and by about 0.3 e at most, in perchlorates, where our DFT code's match a calculation with all the electrons."}, "notes": ["Sites are numbered by element in the order of the structure's list, and are given only where an element's atoms differ by 0.05 e or more.", "A Bader charge is not an oxidation state: in a salt it's usually smaller, and in an alloy it also counts how the atoms share the space.", "Our own script averages the atoms' charges, and gives any maximum of the density on a bond between two like atoms of a non-metal or metalloid to those atoms.", "Electrons between the atoms, as in an electride, count as an atom's unless the density has a maximum there.", "The values leave out spin–orbit coupling."], "structure": {"cell": {"a": 5.86, "c": 26.443}, "sites": [["Ba", "3a", 0, 0, 0], ["Ba", "6c", 0, 0, 0.1424], ["Pt", "3b", 0, 0, 0.5], ["Pt", "18h", 0.1607, 0.8393, 0.4131], ["Sn", "6c", 0, 0, 0.3293]], "relaxed_in": "r²SCAN", "starting_structure": "a calculated one from the Alexandria database"}, "values": {"mean_charges_e": {"Ba": 1.28, "Pt": -0.75, "Sn": 0.72}, "charges_of_unlike_sites_e": {"Pt1": -0.63, "Pt2": -0.77}, "mean_basin_volumes_Å3": {"Ba": 23.4, "Pt": 22.6, "Sn": 17.0}}, "ground_state": {"method": "r²SCAN", "program": "our DFT code", "energy_above_hull_meV_per_atom": 75, "magnetic_order": "none"}, "run_times": {"this_property": ["Our DFT code, r²SCAN single point with Bader charges (12 atoms, 392 k-points): 70 s on 4 vCPUs (Intel Xeon)."]}}